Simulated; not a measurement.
{"formula": "SrAg2GeF8", "space_group": "P2/m", "property": "spin–orbit splittings at the band edges", "method": {"name": "r²SCAN with spin–orbit coupling", "program": "dft", "known_error": "In our tests on 11 semiconductors with no atom heavier than tellurium, r²SCAN's split-off energies were typically 5% under the measured ones (in Carrier and Wei, arXiv:cond-mat/0403409), while its gaps are usually too narrow, and its spin splittings have had only one test against measurement (Sakano et al., arXiv:1205.3005)."}, "notes": ["The bands, and so the gap, were made self-consistent with spin–orbit coupling, with no atom moved.", "The crystal has an inversion, which with time reversal keeps every level twofold, so no band's spins are split.", "The remaining notes are on the crystal's structure and ground state.", "r²SCAN puts Cu's and Ag's filled d levels too high, so such a compound's gap is typically 1 to 2 eV too narrow, and can close."], "values": {"r²SCAN_gap_without_the_coupling_eV": 2.19, "r²SCAN_gap_with_the_coupling_eV": 2.15, "valence_top_at": "Γ", "conduction_bottom_at": "Γ", "valence_spin_splitting_meV": 0, "valence_spin_splitting_coefficient_α_eV_Å": 0, "conduction_spin_splitting_meV": 0, "conduction_spin_splitting_coefficient_α_eV_Å": 0}, "structure": {"cell": {"a": 4.37, "b": 7.218, "c": 5.602, "beta": 96.47}, "sites": [["Ag", "2i", 0, 0.2575, 0], ["Sr", "1g", 0.5, 0, 0.5], ["Ge", "1h", 0.5, 0.5, 0.5], ["F", "2m", -0.0013, 0, 0.2587], ["F", "2n", 0.1477, 0.5, 0.3045], ["F", "4o", 0.3754, 0.3146, 0.6866]], "relaxed_in": "r²SCAN", "starting_structure": "a calculated one from the Alexandria database"}, "ground_state": {"method": "r²SCAN", "program": "dft", "energy_above_hull_meV_per_atom": 69, "magnetic_order": "none"}, "notes_on_the_results": {"notes": ["Without the coupling, neither edge is a threefold level that lies clear of the other bands, so no split-off energy is given."]}, "run_times": {"this_property": ["r²SCAN+SOC single point with band energies (12 atoms, 48 k-points, with a search for the band edges over many further k-points): 12 s on 16 vCPUs (AMD EPYC)."]}}